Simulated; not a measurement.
{"formula": "Ca3Sn2O7", "space_group": "Cmc2_1", "property": "dielectric response", "method": {"name": "r²SCAN perturbation theory, at 0 K", "program": "dft", "known_error": "In our tests against measurements, in r²SCAN, electronic permittivities of main-group and closed-shell compounds were typically 4% too high (65 crystals), and static ones under 20 were 4% off (85, mostly measured at room temperature)."}, "notes": ["The indices and the reflectance, at normal incidence, hold well below the gap and above the vibrations, and the polarisability is by Clausius and Mossotti's relation. A single permittivity is a mean over directions, and the single index and the reflectance follow from the mean electronic permittivity. The principal indices are listed lowest first, and the birefringence is their spread.", "Tensors have x along a and y in the plane of a and b, and a Born tensor is that of the atom at its site's listed position, with a row for each direction of the field. An element's sites are numbered in the structure's order.", "The listed frequencies are harmonic, at Γ and transverse, with each degenerate set given once. Stability away from Γ wasn't calculated.", "The static permittivity is for a cell that keeps its shape, so it leaves out any part from a piezoelectric strain.", "The values leave out spin–orbit coupling.", "The remaining notes are on the crystal's structure and ground state.", "The gap in r²SCAN is typically 20 to 30% too narrow, by our tests."], "caution": "The crystal's structure or ground state is in some doubt; see the notes after the results.", "structure": {"cell": {"a": 19.661, "b": 5.561, "c": 5.72}, "sites": [["Ca", "4a", 0, 0.2362, 0], ["Ca", "8b", 0.1916, 0.2416, 0.1119], ["Sn", "8b", 0.1003, 0.2512, 0.555], ["O", "4a", 0, 0.3542, 0.5934], ["O", "8b", 0.0783, 0.0521, 0.255], ["O", "8b", 0.1212, 0.4483, 0.8524], ["O", "8b", 0.2003, 0.16, 0.5185]], "relaxed_in": "r²SCAN", "starting_structure": "a calculated one from the Materials Project"}, "values": {"static_permittivity": 13.5, "electronic_permittivity": 3.74, "ionic_permittivity": 9.76, "refractive_index": 1.93, "principal_refractive_indices": [1.922, 1.938, 1.939], "birefringence": 0.017, "reflectance_below_the_gap": 0.101, "electronic_polarisability_Å3_per_formula_unit": 17.8, "static_permittivity_tensor": [[13.3, 0, 0], [0, 13.4, 0], [0, 0, 13.7]], "electronic_permittivity_tensor": [[3.7, 0, 0], [0, 3.76, 0], [0, 0, 3.75]], "born_charges_e": [{"site": "Ca1", "mean": 2.38, "tensor": [[2.24, 0, 0], [0, 2.46, -0.11], [0, -0.18, 2.44]]}, {"site": "Ca2", "mean": 2.39, "tensor": [[2.55, 0.08, -0.09], [-0.03, 2.33, -0.03], [-0.02, -0.08, 2.3]]}, {"site": "Sn", "mean": 4.11, "tensor": [[3.84, -0.25, -0.13], [0.31, 4.21, 0.24], [-0.03, -0.2, 4.27]]}, {"site": "O1", "mean": -2.15, "tensor": [[-2.75, 0, 0], [0, -1.96, 0.08], [0, 0.16, -1.75]]}, {"site": "O2", "mean": -2.21, "tensor": [[-1.78, -0.03, -0.06], [-0.02, -2.36, -0.53], [-0.09, -0.55, -2.5]]}, {"site": "O3", "mean": -2.21, "tensor": [[-1.69, 0, -0.09], [0, -2.45, -0.53], [-0.09, -0.54, -2.49]]}, {"site": "O4", "mean": -2.19, "tensor": [[-2.66, 0.01, -0.06], [0.06, -1.99, 0.08], [-0.07, 0.12, -1.91]]}], "infrared_active_frequencies_cm-1": [98, 132, 144, 155, 157, 163, 168, 180, 182, 202, 204, 206, 209, 216, 222, 235, 245, 246, 248, 255, 262, 267, 269, 293, 295, 297, 299, 309, 313, 334, 337, 348, 355, 381, 385, 388, 417, 420, 422, 428, 462, 484, 492, 499, 541, 586, 599, 601, 609, 618, 680, 701], "permittivity_that_each_adds": [0.3, 0.44, 0.04, 0.44, 0.04, 0.0, 0.01, 0.19, 0.96, 0.1, 0.08, 0.95, 0.1, 0.15, 0.04, 0.03, 0.09, 0.01, 0.01, 0.05, 0.18, 0.56, 0.1, 0.78, 0.0, 0.87, 0.02, 0.26, 0.0, 0.41, 0.07, 0.14, 0.37, 0.53, 0.02, 0.64, 0.0, 0.06, 0.0, 0.02, 0.0, 0.04, 0.0, 0.0, 0.0, 0.22, 0.22, 0.06, 0.01, 0.15, 0.01, 0.0], "other_optical_frequencies_cm-1": [96, 150, 166, 175, 213, 222, 238, 270, 295, 331, 370, 405, 444, 497, 579, 609, 712], "highest_polar_longitudinal_frequency_cm-1": 707}, "ground_state": {"method": "r²SCAN", "program": "dft", "energy_above_hull_meV_per_atom": 25, "magnetic_order": "none"}, "notes_on_the_results": {"notes": ["Of the 9.76 that the ions add to the mean permittivity, 0.96 comes from the vibration at 182 cm⁻¹ (kinetic energy 52% O and 40% Ca), 0.95 from that at 206 cm⁻¹ (44% Ca, 34% O and 21% Sn) and 0.87 from that at 297 cm⁻¹ (74% O and 16% Sn). The lowest vibration that adds 0.1 or more is at 98 cm⁻¹ (62% Sn, 24% O and 14% Ca), and adds 0.30. The polar vibrations' mean frequency, weighted by what each adds and taken over inverse squares, is 220 cm⁻¹.", "The lowest optical vibration's kinetic energy is 62% Sn, 25% O and 13% Ca, and the highest one's 99% O.", "The remaining notes are on the crystal's structure and ground state.", "Learned potentials relaxed some other structures of this formula and put them higher, and DFT didn't calculate them, so one may still be lower."]}, "run_times": {"this_property": ["r²SCAN DFPT Γ-point phonons, permittivity and Born charges with their ground state (24 atoms, 36 k-points, further k-points of its own for the field's response): 83 s on 16 vCPUs (AMD EPYC)."]}}